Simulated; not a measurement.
{"formula": "TiCrGe", "space_group": "I4/mmm", "property": "magnetocrystalline anisotropy and orbital moments", "method": {"name": "r²SCAN with spin–orbit coupling, in the projected form, by second variation, summed by tetrahedra, without the spins' canting", "program": "dft", "known_error": "On 20 ferromagnetic metals in our tests, given their measured structures and orders, it had the measured easy direction for 16 and the anisotropy constant within a factor of two for 10, but another order can reverse its sign. r²SCAN has no unique form for spins that can tilt. On 60 random magnets with small cells, in the DFT code but with smearing, older PAW data and coarser k-meshes, the spin–orbit part in its multicollinear form, which we trust less, differed from the projected form's by a median of 21%, and had the other sign for 6."}, "notes": ["In the calculated order, spins are opposed in all of the Cr–Cr pairs at 2.57 Å and in none at 3.63 Å. The real crystal's pattern can be another.", "The anisotropy is for 0 K, and includes the dipolar energy. We haven't tested the orbital moments against measurements.", "The remaining notes are on the crystal's structure and ground state.", "r²SCAN puts the magnetic metals Cr, Fe and Co too low in energy beside many of their compounds, so one that has been made can seem unstable, most of all where that element is among its competing phases.", "r²SCAN can give a metal moments that are too large, or that the real one lacks, and can choose the wrong order.", "r²SCAN's large moments on Cr made several metals' volumes over 5% too large in our tests."], "values": {"anisotropy_constant_MJ_per_m3": 0.091, "anisotropy_energy_meV_per_magnetic_atom": 0.026, "easy_axis": "c", "direction_is_clear_of_the_k_point_error": true, "orbital_moments_μB": {"spins along c": {"Cr": -0.012}, "spins along a": {"Cr": -0.012}}}, "structure": {"cell": {"a": 3.632, "c": 13.859}, "sites": [["Ti", "4e", 0, 0, 0.1776], ["Cr", "4c", 0, 0.5, 0], ["Ge", "4e", 0, 0, 0.3653]], "relaxed_in": "r²SCAN", "starting_structure": "a calculated one from the Alexandria database"}, "ground_state": {"method": "r²SCAN", "program": "dft", "energy_above_hull_meV_per_atom": 2, "magnetic_order": "antiferromagnetic"}, "notes_on_the_results": {"notes": ["Spin–orbit coupling is added to the collinear state by second variation. In r²SCAN the spin moments within atomic spheres are Cr ±2.81 μB.", "The easy axis is c. Spins at right angles to it, along a, cost 0.0261 meV per magnetic atom more, so K = 0.091 MJ/m³, to within about 0.005 from the k-points and how they are summed.", "In meV per magnetic atom, the energy along a less that along c is made of −0.026 from spin–orbit coupling in second variation with smearing, −0.003 from removing the smearing and +0.055 from the dipolar fields between the atoms (without a sample's shape). Half the change in each element's spin–orbit energy is Ti +0.015, Cr −0.048, Ge +0.006. That splits what two elements cause together equally between them, and would add up to the first part if second order were exact.", "Orbital moments are means over a site's atoms, projected on orthogonalised (Löwdin) atomic orbitals, in second variation, and positive where parallel to the atom's spin.", "The dipolar part is summed over the spin density of the run without spin–orbit coupling. It leaves out each atom's field on itself, taking an atom to be all the points that lie nearest to it. With touching spheres as the atoms, it would be +0.058 meV per magnetic atom, in place of +0.055.", "In its projected form, r²SCAN sees the spin density only along the direction that is being tested, so a tilt of the spins away from that direction has no exchange field. Symmetry lets the spins cant when they lie along some of these directions. The projected form leaves out the energy of that canting, which can exceed the whole anisotropy, and reverse its sign.", "The finest k-mesh has 4,096 points. The directions' energies are summed on it by tetrahedra, which have no smearing but converge more slowly with the k-mesh. The density, the spin and orbital moments and the elements' shares have a Gaussian smearing of 0.1 eV. The PAW data and the cutoff, of 528 eV, are the defaults of the DFT code."]}, "run_times": {"this_property": ["r²SCAN single point (6 atoms, 512 k-points, spin-polarised): 25 s on 4 vCPUs (Intel Xeon).", "NumPy and SciPy, dipolar sum over the spin density: 4 s on 4 vCPUs (Intel Xeon).", "r²SCAN single point with force-theorem magnetic anisotropy, continued from the converged state, 2 runs (6 atoms, 512 k-points, spin-polarised): 67 s and 3.9 min (4,096-point k-mesh for the non-self-consistent bands) on 4 vCPUs (Intel Xeon).", "Together these used 22 vCPU-minutes."]}}